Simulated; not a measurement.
{"formula": "RhCu4Zn5", "space_group": "P4/mmm", "property": "relaxed structure and formation energy", "method": {"name": "r²SCAN", "program": "dft", "known_error": "On alloys and other crystals with few anions or none in our tests, it missed measured formation enthalpies by 0.05 eV per atom and volumes by 1.5% on average. Its competing phases and elements may have used any of our builds. Put on one zero, their energies agreed within 0.13 meV per atom in nine of ten, but about one magnetic run in fifty ended in another state."}, "notes": ["A learned potential took the relaxation's first steps, and DFT finished it. No distortion of lower symmetry was looked for, except any that an order of spins or orbitals brings, so the crystal may be unstable against one.", "The hull is built from a list of measured and predicted phases of these elements, in the same method. Most of those were relaxed by a learned potential and then loosely by DFT, which in a few left the potential's cell as it was.", "In our tests the cohesive energies of 22 transition metals missed by 0.4 eV per atom on average, and a compound carries its elements' errors in proportion.", "The states at the Fermi level are averaged over about 0.1 eV.", "A label such as Cu1 counts that element's sites, in the structure's order.", "The formation energy is relative to fcc Rh, fcc Cu and hcp Zn.", "Our list of phases has no other structure of this formula, so none was compared."], "structure": {"cell": {"a": 2.979, "c": 14.23}, "sites": [["Rh", "1a", 0, 0, 0], ["Cu", "2g", 0, 0, 0.2033], ["Cu", "2g", 0, 0, 0.4006], ["Zn", "1d", 0.5, 0.5, 0.5], ["Zn", "2h", 0.5, 0.5, 0.1035], ["Zn", "2h", 0.5, 0.5, 0.3029]], "relaxed_in": "r²SCAN", "before_relaxation": {"source": "a calculated one from the Alexandria database", "space_group": "P4/mmm", "cell": {"a": 3.006, "c": 14.623}, "sites": [["Rh", "1a", 0, 0, 0], ["Cu", "2g", 0, 0, 0.2035], ["Cu", "2g", 0, 0, 0.4009], ["Zn", "1d", 0.5, 0.5, 0.5], ["Zn", "2h", 0.5, 0.5, 0.1029], ["Zn", "2h", 0.5, 0.5, 0.3027]]}}, "values": {"formation_energy_eV_per_atom": -0.185, "energy_above_hull_meV_per_atom": 25, "cohesive_energy_eV_per_atom": 3.02, "band_gap_eV": 0.0, "states_at_fermi_level_per_eV_per_atom": 0.26, "unenhanced_sommerfeld_coefficient_mJ_per_K2_per_mol_of_atoms": 0.61, "density_g_per_cm3": 8.99, "volume_Å3_per_atom": 12.63, "magnetic_order": "none", "dimensions_of_bonding": 3, "is_polar": false, "nearest_neighbours_Å": {"Cu–Zn": 2.52, "Rh–Zn": 2.57}, "neighbours": {"Rh": "8 Zn at 2.57 Å, 2 Cu at 2.89 Å and 4 Rh at 2.98 Å", "Cu1": "8 Zn at 2.54 Å, 5 Cu (1 at 2.81 and 4 at 2.98 Å) and 1 Rh at 2.89 Å", "Cu2": "8 Zn (4 at 2.52 and 4 at 2.54 Å) and 6 Cu (1 at 2.81, 1 at 2.83 and 4 at 2.98 Å)", "Zn1": "8 Cu at 2.54 Å and 6 Zn (2 at 2.80 and 4 at 2.98 Å)", "Zn2": "4 Cu at 2.54 Å, 4 Rh at 2.57 Å and 6 Zn (1 at 2.84, 1 at 2.94 and 4 at 2.98 Å)", "Zn3": "8 Cu (4 at 2.52 and 4 at 2.54 Å) and 6 Zn (1 at 2.80, 1 at 2.84 and 4 at 2.98 Å)"}, "lowest_mixture_of_other_formulas": [{"formula": "Cu5Zn8", "space_group": "I-43m", "share_of_atoms": 0.41, "formation_energy_eV_per_atom": -0.126, "structure_is_from": "the Materials Project"}, {"formula": "RhCuZn2", "space_group": "P4/mmm", "share_of_atoms": 0.4, "formation_energy_eV_per_atom": -0.36, "structure_is_from": "OQMD"}, {"formula": "Cu3Zn", "space_group": "Pm-3m", "share_of_atoms": 0.19, "formation_energy_eV_per_atom": -0.076, "structure_is_by_analogy": true}], "energy_above_that_mixture_meV_per_atom": 25}, "notes_on_the_results": {"notes": ["No lower state came from starting with parallel or opposed spins."]}, "run_times": {"relaxation_and_ground_state": ["The learned potential PET-MAD, first guess at the structure, which DFT may not use (10 atoms): 10 s on 4 vCPUs (AMD EPYC).", "r²SCAN single point, 9 runs: from 10 s (10 atoms, 64 k-points, spin-polarised) to 38 s (20 atoms, 144 k-points, spin-polarised, light settings) on 4 vCPUs (AMD EPYC), summing to 3.3 min.", "r²SCAN single point (20 atoms, 144 k-points, spin-polarised, light settings): 16 s on 16 vCPUs (AMD EPYC).", "r²SCAN relaxation (10 atoms, 324 k-points, 6 steps): 21 s on 4 vCPUs (AMD EPYC).", "r²SCAN relaxation (10 atoms, 676 k-points, 6 steps): 15 s on 16 vCPUs (AMD EPYC).", "r²SCAN single point with band energies (10 atoms, 507 k-points, bands at 198 k-points): 11 s on 16 vCPUs (AMD EPYC).", "Together these used 26 vCPU-minutes."]}}